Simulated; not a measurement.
{"defect": "interstitial O", "place": "0.1 Å into the orthorhombic HfO₂ from interface 1, orthorhombic HfO₂(100) under amorphous SiO₂", "stack": "orthorhombic HfO₂(100) on amorphous SiO₂", "series": ["interstitial O in a stack of orthorhombic HfO₂(100) on amorphous SiO₂, by its depth at interface 1, orthorhombic HfO₂(100) under amorphous SiO₂"], "model": "The clean cell has 261 atoms and is 11.3 × 11.3 Å in the plane. It repeats 13 Å of orthorhombic HfO₂ and 13 Å of amorphous SiO₂, with no vacuum. The periodic stack has 13 Å of orthorhombic HfO₂(100), at its own lattice, and 13 Å of amorphous SiO₂, with two abrupt interfaces and no hydrogen. The crystal's longest axis is normal to the interfaces, so it is polarised along them, and not across them. The glass was melted and quenched between the crystal's faces, with springs to keep the crystal whole, on the learned potential NEP89, and then annealed on the learned potential PET-MAD, while a restraint kept the layers from polarising along the normal. This one was chosen from 8 that r²SCAN relaxed, by their energies, gaps, built-in fields and odd coordinations. r²SCAN aged it by keeping whichever of 210 local disturbances lowered it, and relaxed its atoms and its period. It is one model of many possible local structures.", "method": "Plane-wave PAW DFT in our DFT code, with waves that fade out about a cutoff of 510 eV and end at 561, the one k-point (¼, ¼, ¼) and 0.01 eV of Gaussian smearing. The meta-GGA r²SCAN and the screened hybrid HSE06 each relaxed all the atoms, at a fixed lattice. The learned potential PET-MAD, which knows no charge, relaxed 78 starts near this site and proposed 32 forms. Rough neutral single points, and then the relaxed states' orbitals, suggested which charges could be stable with the Fermi level between about -0.2 and 6.3 eV on HSE06's scale below. No charge past ±4 was tried, nor past ±2 in a cell that differs from the clean one only by an O atom or an added H. r²SCAN relaxed the likeliest forms, and some that were built by rule, with the charge +2, +1, 0, −1 or −2. In each charge that it held, it also relaxed any new form among the lowest two that another learned potential found from those forms and 32 or more distortions. That search had two rounds, whose starts and forms are counted together, repeats included. The second had more and other distortions, and handed up to twice as many forms to r²SCAN. HSE06 relaxed the lowest of them and further starts, with the charge +2, +1, 0, −1 or −2. Each charge's lowest state was then solved again, in every functional, with a free spin and a search for lower electronic states. A charge counts only if it stays at the defect. Its periodic images are removed by this study's own solution of Komsa and Pasquarello's model, with a Gaussian charge and a fitted dipole between layers of calculated permittivity, lined up at the far atoms. As a check, HSE06 relaxed each state again in a cell of twice the area, without that search. A layer's band edges are calculated apart, in the same functional on a k-mesh, and lined up by the potential at its inner atoms. They are the bulk material's, and lack a thin layer's confinement, though a monolayer's are those of the lone sheet. A crystal's have r²SCAN's shift from spin–orbit coupling, which nothing else has, and a glass's lie in the tails of its bands. No energy has vibrations or temperature.", "known_errors": "Against 10 measured levels of dangling bonds at Si and SiC under SiO₂, HSE06 was 0.58 eV off on average (28% of the gap). That failed our check, as it did no better between like cases than predicting no change. On Si its +1/0 levels were on average 0.31 eV too low (28%), and its 0/−1 levels 0.13 eV too high (12%). On SiC those of a C adatom over a second-layer C, which may not be the measured centre, were 2.01 eV too high (62%). Against 46 measured levels of main-group defects in bulk crystals, placed in the middle of such stacks' channels, HSE06 gave a value for 43, and was 0.13 eV off on average (7% of the gap). That missed our marks, but beat predicting no change between like cases. Against 24 measured levels of transition metals placed likewise, HSE06 was 0.18 eV off on average (13% of the gap). That passed our check. Against 9 measured levels in insulators, which are less surely assigned, HSE06 gave a value for 7, and was 0.54 eV off on average (8% of the insulator's calculated gap), mostly too low. That missed our marks, but beat predicting no change between like cases. Against 36 measured valence offsets at insulators, HSE06 was 0.73 eV off on average (36% of their size), mostly too low. That missed our marks, but beat predicting no change between like cases. HSE06's isotropic hyperfine couplings were a median of 22% from 9 measured ones. That missed our marks, but beat predicting no change between like cases. This stack's HSE06 barrier for holes from orthorhombic HfO₂ into amorphous SiO₂, as a mean over its interfaces, is 0.52 eV (52%) under the median of 2 laboratories' measurements. A 4×4 k-mesh moved r²SCAN's formation energies of seven defects by up to 0.03 eV (about 1%) in a stack on Si that is 12 Å wide, and a Si vacancy's by 0.18 eV (about 5%) in one of 11 Å. The search for forms had one round unless the method says two, and it can miss a lower one, above all in a glass. After one round, a harder search put some charge over 0.1 eV lower in r²SCAN in 18 of 70 random defects, by 0.55 eV on average (19% of those formation energies) and up to 1.3. After two, a third round did so in 8 of 50 others, by 0.47 eV on average (23% of those formation energies) and up to 1.0. A state with fewer than two unpaired electrons had our DFT code's light search for lower electronic states, and its standard one lowered none of 180 such states. In 139 defects, VASP's r²SCAN levels on the same structures differed by 0.02 eV on average (0.8% of the first layer's HSE06 gap).", "notes": ["In HSE06's charge +1 and 0 the added atom has displaced one of the stack's own, which leaves O98 or O243 as the interstitial. ", "In charge −1 it lies 4.6 Å into the orthorhombic HfO₂ from interface 1, orthorhombic HfO₂(100) under amorphous SiO₂.", "In charge −2 it lies 4.7 Å into the orthorhombic HfO₂ from interface 1, orthorhombic HfO₂(100) under amorphous SiO₂."], "conventions": "Edges, levels and orbitals count from each functional's own valence edge of orthorhombic HfO₂, where that layer comes nearest to the defect. A formation energy has the Fermi level there, and exchanges atoms with O₂ molecules. Atoms keep their numbers in the clean stack. The near atoms' places count from the defect's centre, with z across the layers. Each is at its periodic image nearest that, so a bond may cross the cell's edge. An IAO charge is an atom's charge in our DFT code's intrinsic atomic orbitals. A distortion includes any shift of whole layers against each other, which so small a cell can exaggerate.", "band_edges_eV": {"HSE06": {"orthorhombic HfO₂": {"valence": 0.0, "conduction": 6.03}, "amorphous SiO₂": {"valence": -0.57, "conduction": 6.9}}, "HISS": {"orthorhombic HfO₂": {"valence": 0.0, "conduction": 6.91}, "amorphous SiO₂": {"valence": -0.62, "conduction": 7.92}}, "TASK": {"orthorhombic HfO₂": {"valence": 0.0, "conduction": 5.81}, "amorphous SiO₂": {"valence": -0.57, "conduction": 7.93}}, "r²SCAN": {"orthorhombic HfO₂": {"valence": 0.0, "conduction": 4.89}, "amorphous SiO₂": {"valence": -0.5, "conduction": 5.86}}, "G₀W₀ from HSE06, in the bulk crystal, on HSE06's scale, with no like correction to the defect's levels": {"known_error": "G₀W₀'s edges aren't shown to be better than the hybrids'. It has no vertex terms or vibrations, its gap of Si is 1.41 eV, or 26% over the 1.12 measured at room temperature, and a start from r²SCAN made seven crystals' gaps 6 to 15% narrower.", "orthorhombic HfO₂": {"valence": -0.82, "conduction": 6.08}}}, "lowest held charges as the Fermi level rises through the gap of orthorhombic HfO₂": {"HSE06": ["+1", "0", "−2"], "HISS": ["+1", "0", "−2"], "TASK": ["+1", "0", "−2"], "r²SCAN": ["+1", "0", "−2"]}, "charge_transition_levels": [{"charges": "+1/0", "eV": {"HSE06": 1.65, "HISS": 2.27, "TASK": 0.75, "r²SCAN": 0.82}, "against orthorhombic HfO₂": {"in the gap": ["HSE06", "HISS", "TASK", "r²SCAN"]}, "in_HSE06": {"both_charges_can_be_the_lowest": true, "mass_weighted_distortion_angstrom_root_u": 6.3, "note": "The two charges differ in their bonds, so the distortion and any relaxation energy include that rebonding, which may have a barrier.", "from the edges of orthorhombic HfO₂, eV": {"over_valence": 1.65, "under_conduction": 4.38}, "from the edges of amorphous SiO₂, eV": {"over_valence": 2.22, "under_conduction": 5.25}, "at the fixed atoms of charge +1": {"vertical_level_eV": 3.41, "relaxation_energy_eV": 1.76}, "eV in a cell of twice the area": 1.66}}, {"charges": "0/−1", "eV": {"HSE06": 3.44, "HISS": 4.12, "TASK": 2.67, "r²SCAN": 2.37}, "against orthorhombic HfO₂": {"in the gap": ["HSE06", "HISS", "TASK", "r²SCAN"]}, "in_HSE06": {"both_charges_can_be_the_lowest": false, "mass_weighted_distortion_angstrom_root_u": 16.4, "note": "The two charges differ in their bonds, so the distortion and any relaxation energy include that rebonding, which may have a barrier.", "from the edges of orthorhombic HfO₂, eV": {"over_valence": 3.44, "under_conduction": 2.6}, "from the edges of amorphous SiO₂, eV": {"over_valence": 4.01, "under_conduction": 3.46}, "at the fixed atoms of charge −1": {"vertical_level_eV": 0.16, "relaxation_energy_eV": 3.27}, "eV in a cell of twice the area": 3.41}}, {"charges": "0/−2", "eV": {"HSE06": 2.66, "HISS": 3.26, "TASK": 1.95, "r²SCAN": 1.79}, "against orthorhombic HfO₂": {"in the gap": ["HSE06", "HISS", "TASK", "r²SCAN"]}, "in_HSE06": {"both_charges_can_be_the_lowest": true, "mass_weighted_distortion_angstrom_root_u": 17.3, "note": "The two charges differ in their bonds, so the distortion and any relaxation energy include that rebonding, which may have a barrier.", "from the edges of orthorhombic HfO₂, eV": {"over_valence": 2.66, "under_conduction": 3.37}, "from the edges of amorphous SiO₂, eV": {"over_valence": 3.23, "under_conduction": 4.24}, "eV in a cell of twice the area": 2.64}}, {"charges": "−1/−2", "eV": {"HSE06": 1.88, "HISS": 2.39, "TASK": 1.23, "r²SCAN": 1.21}, "against orthorhombic HfO₂": {"in the gap": ["HSE06", "HISS", "TASK", "r²SCAN"]}, "in_HSE06": {"both_charges_can_be_the_lowest": false, "mass_weighted_distortion_angstrom_root_u": 3.5, "from the edges of orthorhombic HfO₂, eV": {"over_valence": 1.88, "under_conduction": 4.15}, "from the edges of amorphous SiO₂, eV": {"over_valence": 2.46, "under_conduction": 5.01}, "at the fixed atoms of charge −1": {"vertical_level_eV": 3.79, "relaxation_energy_eV": 1.9}, "at the fixed atoms of charge −2": {"vertical_level_eV": 0.47, "relaxation_energy_eV": 1.41}, "eV in a cell of twice the area": 1.87}}], "U = E(q+1) + E(q−1) − 2E(q), in eV, by q": {"0": {"HSE06": 1.79, "HISS": 1.86, "TASK": 1.91, "r²SCAN": 1.55}, "−1": {"HSE06": -1.55, "HISS": -1.73, "TASK": -1.43, "r²SCAN": -1.16}}, "charge_states": [{"charge": "+1", "formation_energy_eV": {"HSE06": -0.54, "HISS": -1.17, "r²SCAN": 0.13}, "in_HSE06": {"net_spin_moment_mu_B": 1, "atoms": [{"atom": "O262", "bonds_angstrom": {"Hf31": 2.13, "Hf37": 2.161, "Hf42": 2.257, "Hf46": 2.613}, "bond_angles_degrees": [93.1, 98.3, 102.8, 103.2, 122.0, 128.6], "iao_charge": -0.83}, {"atom": "O98", "bonds_angstrom": {"O243": 1.303, "Hf42": 2.185}, "bond_angles_degrees": [76.4], "iao_charge": -0.12, "iao_charge_in_the_clean_stack": -0.8}, {"atom": "O243", "bonds_angstrom": {"O98": 1.303, "Hf46": 2.192, "Hf42": 2.267}, "bond_angles_degrees": [69.6, 117.5, 118.0], "iao_charge": -0.21, "iao_charge_in_the_clean_stack": -0.71}, {"atom": "Hf31", "bonds_angstrom": {"O51": 2.07, "O101": 2.104, "O81": 2.116, "O262": 2.13, "O79": 2.157, "O117": 2.185, "O67": 2.239}, "iao_charge": 1.56, "iao_charge_in_the_clean_stack": 1.56}, {"atom": "Hf37", "bonds_angstrom": {"O83": 2.059, "O80": 2.106, "O107": 2.159, "O262": 2.161, "O121": 2.197, "O118": 2.202, "O66": 2.226}, "iao_charge": 1.57, "iao_charge_in_the_clean_stack": 1.56}, {"atom": "Hf46", "bonds_angstrom": {"O117": 1.991, "O121": 2.011, "O233": 2.046, "O225": 2.064, "O103": 2.177, "O243": 2.192, "O262": 2.613}, "iao_charge": 1.57, "iao_charge_in_the_clean_stack": 1.56}], "new_bonds_angstrom": {"Hf31–O262": 2.13, "Hf37–O262": 2.16, "Hf42–O262": 2.26, "Hf46–O262": 2.61, "O98–O243": 1.3}, "broken_bonds_angstrom": {"Hf31–O98": 4.45, "Hf37–O98": 4.62, "Hf46–O98": 3.02}, "largest_move_of_a_host_atom_angstrom": {"within 5 Å": 3.22, "beyond": 0.13}, "hirshfeld_spins": {"O98": 0.54, "O243": 0.39}, "hyperfine_couplings_MHz": [{"atom": "O98", "isotope": "O-17", "isotropic": -47.9, "principal_values": [-249.5, 50.5, 55.3]}, {"atom": "O243", "isotope": "O-17", "isotropic": -48.1, "principal_values": [-195.1, 22.9, 27.9]}, {"atom": "Hf46", "isotope": "Hf-177", "isotropic": 21.6, "principal_values": [18.8, 19.0, 27.1]}, {"atom": "Hf42", "isotope": "Hf-177", "isotropic": -10.1, "principal_values": [-10.9, -10.2, -9.1]}], "localised_orbitals": [{"eV": 2.73, "spin": "down", "filling": 0.0, "share_on_the_near_atoms": 0.95, "largest_shares": {"O98": 0.5, "O243": 0.37}}], "included_correction_for_periodic_images_eV": 0.04, "near_atoms_angstrom": {"O262": [-0.03, -0.04, 0.04], "Hf37": [-0.32, 1.98, -0.68], "Hf31": [0.91, -1.54, -1.15], "Hf42": [-1.68, -0.28, 1.55], "Hf46": [2.03, 0.63, 1.5], "O117": [2.42, -0.91, 0.3], "O118": [-2.1, 1.54, 0.55], "O243": [0.16, 0.47, 2.64], "O121": [0.96, 2.28, 1.08], "O83": [1.52, 1.78, -1.57], "O130": [-1.32, -2.3, 0.97], "O51": [0.36, -0.44, -2.82], "O80": [-1.71, 1.21, -2.07], "O98": [-0.18, -0.7, 3.08], "O106": [-3.15, -0.79, 0.22], "O81": [-0.78, -2.71, -1.67], "O101": [1.27, -3.1, 0.22], "O79": [2.73, -1.07, -2.21], "O103": [3.6, 1.27, 0.14], "O225": [2.47, -0.85, 2.87], "O107": [-0.93, 3.75, 0.39], "O66": [-0.6, 3.48, -2.29], "O67": [1.58, -3.29, -2.37], "O233": [3.45, 1.57, 2.63]}}, "change of HSE06's formation energy in a cell of twice the area, eV": -0.02, "higher_forms_without_the_electronic_search": {"r²SCAN": [{"eV_higher": 0.67, "net_spin_moment_mu_B": 1, "new_bonds_angstrom": {"Hf31–O262": 2.11, "Hf37–O262": 2.14, "Hf42–O262": 2.31, "Hf46–O262": 2.51, "Hf47–O98": 2.19, "Hf48–O147": 2.44, "O98–O130": 1.35}, "broken_bonds_angstrom": {"Hf31–O98": 3.27, "Hf37–O98": 4.63, "Hf42–O130": 3.14, "Hf46–O98": 3.62, "Hf47–O147": 2.85}}, {"eV_higher": 0.99, "net_spin_moment_mu_B": 1, "new_bonds_angstrom": {"Hf31–O262": 2.12, "Hf38–O262": 2.79, "Hf42–O262": 2.21, "O98–O262": 1.45}, "broken_bonds_angstrom": {"Hf42–O98": 3.0}}, {"eV_higher": 1.05, "net_spin_moment_mu_B": 1, "new_bonds_angstrom": {"Hf31–O262": 2.03, "Hf46–O262": 2.13, "O98–O262": 1.46}, "broken_bonds_angstrom": {"Hf31–O117": 3.39, "Hf45–O225": 3.79, "Hf46–O98": 3.1}}]}}, {"charge": "0", "formation_energy_eV": {"HSE06": 1.11, "HISS": 1.09, "r²SCAN": 0.95}, "in_HSE06": {"net_spin_moment_mu_B": 0, "atoms": [{"atom": "O262", "bonds_angstrom": {"Hf31": 2.126, "Hf37": 2.127, "Hf42": 2.291, "Hf46": 2.451}, "bond_angles_degrees": [93.5, 97.0, 100.3, 104.5, 124.8, 125.9], "iao_charge": -0.81}, {"atom": "Hf31", "bonds_angstrom": {"O51": 2.086, "O101": 2.101, "O262": 2.126, "O81": 2.126, "O79": 2.148, "O117": 2.163, "O67": 2.243}, "iao_charge": 1.56, "iao_charge_in_the_clean_stack": 1.56}, {"atom": "O98", "bonds_angstrom": {"O243": 1.451, "Hf42": 2.084, "Hf46": 2.225}, "bond_angles_degrees": [63.7, 75.7, 106.6], "iao_charge": -0.4, "iao_charge_in_the_clean_stack": -0.8}, {"atom": "Hf37", "bonds_angstrom": {"O83": 2.07, "O80": 2.121, "O262": 2.127, "O107": 2.159, "O121": 2.161, "O118": 2.182, "O66": 2.233}, "iao_charge": 1.56, "iao_charge_in_the_clean_stack": 1.56}], "new_bonds_angstrom": {"Hf31–O262": 2.13, "Hf37–O262": 2.13, "Hf42–O262": 2.29, "Hf46–O262": 2.45, "O98–O243": 1.45}, "broken_bonds_angstrom": {"Hf31–O98": 3.72, "Hf37–O98": 4.28}, "largest_move_of_a_host_atom_angstrom": {"within 5 Å": 2.67, "beyond": 0.1}, "included_correction_for_periodic_images_eV": 0.0, "near_atoms_angstrom": {"O262": [0.0, 0.0, 0.0], "Hf31": [0.93, -1.54, -1.14], "Hf37": [-0.31, 1.99, -0.67], "Hf42": [-1.57, -0.3, 1.64], "Hf46": [1.79, 0.5, 1.6], "O117": [2.41, -0.92, 0.31], "O98": [0.26, -0.87, 2.46], "O118": [-2.04, 1.54, 0.57], "O121": [0.99, 2.31, 1.02], "O243": [0.13, 0.53, 2.8], "O83": [1.52, 1.8, -1.62], "O130": [-1.34, -2.36, 0.95], "O51": [0.37, -0.44, -2.82], "O80": [-1.71, 1.22, -2.06], "O106": [-3.09, -0.78, 0.25], "O81": [-0.77, -2.7, -1.67], "O101": [1.28, -3.09, 0.22], "O79": [2.73, -1.06, -2.21], "O107": [-0.93, 3.77, 0.38], "O66": [-0.61, 3.5, -2.3], "O67": [1.59, -3.29, -2.37]}}, "change of HSE06's formation energy in a cell of twice the area, eV": 0.0, "higher_forms_without_the_electronic_search": {"HSE06": [{"eV_higher": 0.16, "net_spin_moment_mu_B": 0, "new_bonds_angstrom": {"Hf31–O262": 2.08, "Hf37–O262": 2.1, "Hf42–O262": 2.23, "O98–O243": 1.46}, "broken_bonds_angstrom": {"Hf31–O98": 3.9, "Hf37–O98": 3.98, "Hf42–O243": 3.16}}], "r²SCAN": [{"eV_higher": 0.18, "net_spin_moment_mu_B": 0, "new_bonds_angstrom": {"Hf31–O262": 2.08, "Hf37–O262": 2.11, "Hf42–O262": 2.22, "O98–O243": 1.48}, "broken_bonds_angstrom": {"Hf31–O98": 3.88, "Hf37–O98": 4.0, "Hf42–O243": 3.16}}, {"eV_higher": 0.33, "net_spin_moment_mu_B": 0, "new_bonds_angstrom": {"Hf31–O262": 2.1, "Hf37–O262": 2.07, "Hf42–O262": 2.37, "Hf46–O262": 2.44, "Hf47–O98": 2.15, "Hf48–O147": 2.61, "O98–O130": 1.46}, "broken_bonds_angstrom": {"Hf31–O98": 2.84, "Hf37–O98": 4.41, "Hf42–O130": 3.09, "Hf46–O98": 3.5}}, {"eV_higher": 0.45, "net_spin_moment_mu_B": 0, "new_bonds_angstrom": {"Hf31–O262": 2.19, "Hf37–O262": 2.08, "Hf46–O262": 2.37, "O98–O262": 1.46}, "broken_bonds_angstrom": {"Hf37–O98": 3.0, "Hf46–O98": 3.18}}, {"eV_higher": 1.02, "net_spin_moment_mu_B": 0, "new_bonds_angstrom": {"Hf31–O262": 2.4, "Hf37–O262": 2.09, "Hf46–O262": 2.53, "O83–O262": 1.46}, "broken_bonds_angstrom": {"Hf46–O98": 3.16}}, {"eV_higher": 1.17, "net_spin_moment_mu_B": 0, "new_bonds_angstrom": {"Hf22–O262": 2.14, "Hf37–O262": 2.13, "O80–O262": 1.47}, "broken_bonds_angstrom": {"Hf22–O80": 3.09, "Hf33–O118": 2.87}}, {"eV_higher": 1.43, "net_spin_moment_mu_B": 2, "new_bonds_angstrom": {"Hf31–O262": 2.15, "Hf37–O262": 2.05, "Hf38–O98": 2.24, "Hf46–O262": 2.22, "Hf49–O106": 2.43}, "broken_bonds_angstrom": {"Hf37–O98": 3.21, "Hf46–O98": 3.7}}, {"eV_higher": 1.84, "net_spin_moment_mu_B": 2, "new_bonds_angstrom": {"Hf31–O262": 2.02, "Hf32–O81": 2.35, "Hf38–O262": 2.04}, "broken_bonds_angstrom": {"Hf31–O81": 3.23}}]}}, {"charge": "−1", "formation_energy_eV": {"HSE06": 4.54, "HISS": 5.21, "r²SCAN": 3.32}, "in_HSE06": {"net_spin_moment_mu_B": 1, "atoms": [{"atom": "O262", "bonds_angstrom": {"Hf31": 2.042, "Hf38": 2.104, "Hf22": 2.347}, "bond_angles_degrees": [108.5, 116.7, 134.7], "iao_charge": -0.56}, {"atom": "O81", "bonds_angstrom": {"Hf27": 2.078, "Hf38": 2.083, "Hf32": 2.369}, "bond_angles_degrees": [94.9, 107.0, 136.6], "iao_charge": -0.62, "iao_charge_in_the_clean_stack": -0.79}, {"atom": "Hf31", "bonds_angstrom": {"O262": 2.042, "O101": 2.11, "O98": 2.119, "O79": 2.121, "O51": 2.125, "O117": 2.143, "O67": 2.241}, "iao_charge": 1.55, "iao_charge_in_the_clean_stack": 1.56}], "new_bonds_angstrom": {"Hf22–O262": 2.35, "Hf31–O262": 2.04, "Hf32–O81": 2.37, "Hf38–O262": 2.1}, "broken_bonds_angstrom": {"Hf31–O81": 3.05}, "largest_move_of_a_host_atom_angstrom": {"within 5 Å": 0.99, "beyond": 0.09}, "hirshfeld_spins": {"O262": 0.47, "O81": 0.4}, "hyperfine_couplings_MHz": [{"atom": "O262", "isotope": "O-17", "isotropic": -71.6, "principal_values": [-241.3, 12.7, 13.9]}, {"atom": "O81", "isotope": "O-17", "isotropic": -92.0, "principal_values": [-234.4, -21.0, -20.5]}, {"atom": "O57", "isotope": "O-17", "isotropic": -4.3, "principal_values": [-13.8, 0.3, 0.4]}, {"atom": "Hf32", "isotope": "Hf-177", "isotropic": 4.0, "principal_values": [1.1, 1.2, 9.8]}], "localised_orbitals": [{"eV": 0.33, "spin": "up", "filling": 1.0, "share_on_the_near_atoms": 0.61, "largest_shares": {"O81": 0.28, "O262": 0.21, "O57": 0.13, "O94": 0.05}}, {"eV": 3.51, "spin": "down", "filling": 0.0, "share_on_the_near_atoms": 0.86, "largest_shares": {"O262": 0.41, "O81": 0.35}}], "included_correction_for_periodic_images_eV": 0.01, "near_atoms_angstrom": {"O98": [0.1, 0.07, 0.06], "Hf31": [1.02, -1.41, -1.14], "Hf37": [-0.31, 2.03, -0.65], "Hf42": [-1.57, -0.3, 1.64], "Hf46": [1.66, 0.49, 1.67], "O262": [-0.95, -1.67, -1.62], "O117": [2.45, -0.85, 0.36], "O118": [-2.04, 1.53, 0.63], "O243": [0.14, -0.19, 2.62], "O121": [0.88, 2.32, 1.17], "O130": [-1.34, -2.33, 0.99], "O83": [1.55, 1.84, -1.57], "O80": [-1.7, 1.19, -1.99], "O51": [0.51, -0.31, -2.88], "O106": [-3.11, -0.79, 0.22], "O101": [1.27, -3.02, 0.21], "O79": [2.81, -1.04, -2.22], "Hf38": [-2.58, -2.63, -0.71], "Hf22": [-1.39, -0.47, -3.59], "O81": [-0.98, -3.67, -1.55], "O67": [1.5, -3.22, -2.37], "Hf27": [-0.2, -3.96, -3.45], "Hf32": [-1.3, 5.33, -1.13]}}, "change of HSE06's formation energy in a cell of twice the area, eV": -0.03, "higher_forms_without_the_electronic_search": {"HSE06": [{"eV_higher": 0.05, "net_spin_moment_mu_B": 1, "new_bonds_angstrom": {"Hf21–O83": 2.72, "Hf31–O262": 2.06, "Hf37–O262": 1.99, "Hf38–O98": 2.18, "Hf46–O262": 2.12, "Hf49–O106": 2.41}, "broken_bonds_angstrom": {"Hf37–O98": 3.26, "Hf46–O98": 3.66}}], "r²SCAN": [{"eV_higher": 0.04, "net_spin_moment_mu_B": 1, "new_bonds_angstrom": {"Hf21–O83": 2.74, "Hf31–O262": 2.07, "Hf37–O262": 1.99, "Hf38–O98": 2.2, "Hf46–O262": 2.13, "Hf49–O106": 2.4}, "broken_bonds_angstrom": {"Hf37–O98": 3.25, "Hf46–O98": 3.65}}, {"eV_higher": 0.18, "net_spin_moment_mu_B": 1, "new_bonds_angstrom": {"Hf22–O262": 2.82, "Hf27–O262": 2.19, "Hf31–O262": 2.07, "Hf32–O81": 2.06, "Hf38–O262": 2.1, "Hf39–O94": 2.29, "Hf47–O81": 2.55}, "broken_bonds_angstrom": {"Hf27–O81": 3.37, "Hf31–O81": 3.81, "Hf38–O94": 3.18}}]}}, {"charge": "−2", "formation_energy_eV": {"HSE06": 6.43, "HISS": 7.6, "r²SCAN": 4.53}, "in_HSE06": {"net_spin_moment_mu_B": 0, "atoms": [{"atom": "O262", "bonds_angstrom": {"Hf31": 1.993, "Hf38": 2.061, "Hf22": 2.166}, "bond_angles_degrees": [111.6, 120.6, 127.8], "iao_charge": -0.73}, {"atom": "Hf31", "bonds_angstrom": {"O262": 1.993, "O51": 2.115, "O98": 2.116, "O101": 2.146, "O79": 2.169, "O117": 2.205, "O67": 2.244}, "iao_charge": 1.56, "iao_charge_in_the_clean_stack": 1.56}, {"atom": "O81", "bonds_angstrom": {"Hf27": 2.049, "Hf38": 2.084, "Hf32": 2.102}, "bond_angles_degrees": [100.4, 112.9, 125.0], "iao_charge": -0.75, "iao_charge_in_the_clean_stack": -0.79}], "new_bonds_angstrom": {"Hf22–O262": 2.17, "Hf31–O262": 1.99, "Hf32–O81": 2.1, "Hf38–O262": 2.06}, "broken_bonds_angstrom": {"Hf31–O81": 3.15}, "largest_move_of_a_host_atom_angstrom": {"within 5 Å": 1.24, "beyond": 0.13}, "localised_orbitals": [{"eV": 0.8, "spin": "both", "filling": 1.0, "share_on_the_near_atoms": 0.71, "largest_shares": {"O81": 0.31, "O262": 0.27, "O57": 0.09}}], "included_correction_for_periodic_images_eV": 0.04, "near_atoms_angstrom": {"O98": [0.09, 0.1, 0.07], "Hf31": [0.93, -1.41, -1.17], "Hf37": [-0.32, 2.04, -0.65], "Hf42": [-1.57, -0.3, 1.62], "Hf46": [1.67, 0.49, 1.66], "O262": [-0.97, -1.59, -1.72], "O117": [2.43, -0.85, 0.35], "O243": [0.14, -0.2, 2.62], "O118": [-2.04, 1.54, 0.64], "O121": [0.88, 2.32, 1.18], "O130": [-1.29, -2.33, 0.96], "O83": [1.55, 1.86, -1.56], "O80": [-1.71, 1.21, -1.99], "O51": [0.54, -0.28, -2.91], "O106": [-3.07, -0.81, 0.18], "O101": [1.27, -3.02, 0.21], "Hf38": [-2.46, -2.66, -0.78], "O79": [2.79, -1.05, -2.22], "Hf22": [-1.38, -0.51, -3.55], "O67": [1.49, -3.22, -2.36], "O81": [-0.94, -3.92, -1.45], "Hf27": [-0.24, -3.98, -3.37], "Hf32": [-1.31, 5.35, -1.14]}}, "change of HSE06's formation energy in a cell of twice the area, eV": -0.05, "higher_forms_without_the_electronic_search": {"HSE06": [{"eV_higher": 0.18, "net_spin_moment_mu_B": 0, "new_bonds_angstrom": {"Hf21–O83": 2.61, "Hf31–O262": 2.04, "Hf33–O98": 2.77, "Hf37–O262": 1.98, "Hf38–O98": 2.13, "Hf46–O262": 2.1, "Hf49–O106": 2.36}, "broken_bonds_angstrom": {"Hf37–O98": 3.09, "Hf46–O98": 3.82}}], "r²SCAN": [{"eV_higher": 0.16, "net_spin_moment_mu_B": 0, "new_bonds_angstrom": {"Hf21–O83": 2.64, "Hf31–O262": 2.04, "Hf33–O98": 2.76, "Hf37–O262": 1.99, "Hf38–O98": 2.13, "Hf46–O262": 2.1, "Hf49–O106": 2.35}, "broken_bonds_angstrom": {"Hf37–O98": 3.1, "Hf46–O98": 3.83}}, {"eV_higher": 0.35, "net_spin_moment_mu_B": 0, "new_bonds_angstrom": {"Hf22–O262": 2.16, "Hf25–O51": 2.82, "Hf26–O262": 2.17, "Hf27–O51": 2.09, "Hf31–O262": 2.27, "Hf37–O262": 2.27}, "broken_bonds_angstrom": {"Hf22–O80": 2.85, "Hf26–O51": 3.05}}]}}], "to_add_to_HSE06's_formation_energies_eV": {"with O from orthorhombic HfO₂ that is in equilibrium with the element Hf": 5.42}, "charges_tried_and_not_held": {"HSE06": {"+2": "an electron lay in the stack's own empty states, wholly or in part"}, "r²SCAN": {"+2": "a hole lay in the stack's own filled states, wholly or in part"}}, "agreement_of_the_functionals": {"formation_energies_of_one_sign": "3 of 4"}, "run_times": ["r²SCAN relaxation in our DFT code (261 atoms): 95 s on 16 vCPUs (AMD EPYC).", "search of the defect's forms with the learned potential PET-MAD, 2 runs (262 atoms): 398 to 566 s each on 16 vCPUs (AMD EPYC, Intel Xeon).", "r²SCAN single point with a search for lower states in our DFT code (261 atoms): 261 s on 16 vCPUs (AMD EPYC).", "r²SCAN rough single points on the proposed forms in our DFT code, 8 runs (262 atoms): 234 to 362 s each on 16 vCPUs (AMD EPYC 9755, Intel Xeon 6975P-C).", "r²SCAN relaxation in our DFT code, 41 runs (261 to 262 atoms): 12 to 42 s each on one H100.", "relaxations with a learned potential, and not DFT, 8 runs (262 atoms): 8 to 17 s each on one shared H100.", "r²SCAN single point with a search for lower states in our DFT code, 5 runs (262 atoms): 17 to 18 s each on one H100.", "HSE06 relaxation in our DFT code (261 atoms): 481 s on 32 vCPUs (AMD EPYC).", "HSE06 single point with a search for lower states in our DFT code (261 atoms): 63 s on one H200.", "HSE06 relaxation in our DFT code, 13 runs (262 to 523 atoms): 22 to 154 s each on one H100.", "HSE06 single point with a search for lower states in our DFT code, 9 runs (262 atoms): 56 to 263 s each on one H100.", "HISS single point with a search for lower states in our DFT code, 4 runs (262 atoms): 77 to 80 s each on one H100.", "HISS single point with a search for lower states in our DFT code (261 atoms): 75 s on one H200.", "TASK single point with a search for lower states in our DFT code, 4 runs (262 atoms): 17 to 18 s each on one H100.", "TASK single point with a search for lower states in our DFT code (261 atoms): 414 s on 16 vCPUs (AMD EPYC).", "HSE06 relaxation in our DFT code (522 atoms): 42 s on one H200."]}